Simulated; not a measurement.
{"formula": "C6H3ClF5N", "space_group": "P-1", "property": "refractive index and optical absorption", "method": {"name": "r²SCAN+rVV10 by independent particles, moved to HSE06's gap, without excitons, local fields, phonons or spin–orbit coupling", "program": "dft", "known_error": "In our tests on three crystals of molecules or rare-gas atoms the refractive index was 6 to 9% too high, partly because their relaxed cells are denser than the measured ones."}, "notes": ["Local fields, which are strong in a molecule or a molecular ion, would lower the index most along its bonds, and can halve the birefringence.", "The onsets rest on HSE06's gap, which is too narrow in such crystals, and leave out excitons, which lower a real edge and so take back much of that error, or reverse it. In our two tests, that gap lay 0.3 and 0.4 eV above the measured edge of absorption.", "The remaining notes are on the crystal's structure and ground state.", "In a crystal of molecules, the gap in r²SCAN+rVV10 was typically 35 to 45% narrower than by G₀W₀ in our tests."], "structure": {"cell": {"a": 4.835, "b": 6.175, "c": 13.142, "alpha": 96.27, "beta": 95.37, "gamma": 99.16}, "sites": [["C", "2i", 0.0445, 0.2476, 0.0978], ["C", "2i", 0.0748, 0.9055, 0.7488], ["C", "2i", 0.1394, 0.8897, 0.8524], ["C", "2i", 0.1729, 0.2118, 0.3057], ["C", "2i", 0.2926, 0.3668, 0.1516], ["C", "2i", 0.356, 0.347, 0.255], ["H", "2i", 0.0882, 0.252, 0.4581], ["H", "2i", 0.2249, 0.0215, 0.4232], ["H", "2i", 0.4345, 0.2686, 0.4446], ["N", "2i", 0.2339, 0.1904, 0.4126], ["Cl", "2i", 0.2085, 0.7091, 0.4432], ["F", "2i", 0.0159, 0.7389, 0.0018], ["F", "2i", 0.2575, 0.0309, 0.7005], ["F", "2i", 0.3764, 1.0053, 0.9038], ["F", "2i", 0.4019, 0.5432, 0.695], ["F", "2i", 0.4732, 0.4939, 0.1039]], "relaxed_in": "r²SCAN+rVV10", "starting_structure": "a measured one from the Crystallography Open Database"}, "values": {"refractive_index_at_long_wavelengths": 1.64, "electronic_permittivity": 2.69, "refractive_index_at_589_nm": 1.67, "refractive_index_at_589_nm_by_polarisation": {"at 34° from b": 1.46, "at 46° from a": 1.75, "at 32° from c": 1.77}, "birefringence_at_long_wavelengths": 0.284, "birefringence_at_589_nm": 0.312, "abbe_number": 30, "onset_of_direct_absorption_at_1_per_μm_eV": 5.53, "onset_above_band_gap_eV": 0.6, "onset_of_direct_absorption_at_10_per_μm_eV": 5.59, "direct_absorption_at_589_nm_per_μm": 0, "efficiency_of_an_ideal_solar_cell_0.5_μm_thick_by_direct_absorption_percent": 0.0}, "ground_state": {"method": "r²SCAN+rVV10", "program": "dft", "energy_above_hull_meV_per_atom": 255, "magnetic_order": "none"}, "notes_on_the_results": {"notes": ["Every transition is moved up by 0.99 eV, which makes the least direct gap 5.06 eV, as in HSE06. The band gap in HSE06 is 4.93 eV, and without phonons nothing is absorbed between the two.", "The transition across r²SCAN+rVV10's least direct gap, at Γ, is weak: its Kane energy 2|p|²/m is 0.19 eV, as a mean over polarisations. The first transition at that point whose mean Kane energy is 1 eV or more lies 0.99 eV higher.", "Direct absorption that is under 1 per μm, but can still matter in a thick piece, begins at the least direct gap of 5.06 eV.", "Some polarisation reaches 1 per μm at 5.52 eV, and at 5.63 eV all of them do, a spread of 0.11 eV. The first polarisation lies at 32° from c and the last at 21° from b, 82° apart.", "Up to 12 eV, the mean ε₂, smoothed by 0.1 eV, has peaks of 6.3 at 6.2 eV and 2.1 at 11.4 eV.", "The remaining notes are on the crystal's structure and ground state.", "Its volume ends 7% smaller than in the measured structure from which it began. The calculation leaves out thermal and zero-point expansion."]}, "run_times": {"this_property": ["HSE06 single point with band energies (32 atoms, 18 k-points, bands at 6 k-points): 23 s on 16 vCPUs (AMD EPYC).", "r²SCAN+rVV10 single point with independent-particle optics (32 atoms, 50 k-points, 161 bands, k·p interpolation between the k-points): 31 s on 16 vCPUs (AMD EPYC).", "r²SCAN+rVV10 single point with independent-particle optics (32 atoms, 50 k-points, 1 k-point for the optics, 52 empty bands): 22 s on 16 vCPUs (AMD EPYC).", "Together these used 20 vCPU-minutes."]}}